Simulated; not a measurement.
{"material": "NbRh on AlGaN₂(000-1)", "family": "contacts to nitride semiconductors", "design": {"semiconductor": "AlGaN2", "face": "(000-1)", "contact": "NbRh"}, "name": "NbRh on AlGaN₂(000-1)", "semiconductor": "AlGaN2", "semiconductor_face": "(000-1)", "contact": "NbRh", "contact_structure": "relaxed from COD 2310202", "contact_space_group": "P4/mmm", "spin": "none, so any magnetic order is left out", "terminating_element": null, "segregated_element": null, "method": "Periodic cells of alternating semiconductor and contact, each with two interfaces and its own orientation of the contact, which takes the strain. The learned potential PET-MAD chose each cell's endings and arrangement. Our DFT code then relaxed all but the semiconductor's middle in r²SCAN (PAW, 480 eV). A barrier joins r²SCAN's Fermi level to the bulk's HSE06 band edges through the electrostatic potential in that middle, with spin–orbit coupling in the valence edge. It is the named face's, and the interface energy is the mean of that face's and the opposite one's. The interface energy is against the bulk semiconductor and the strained contact, whose strain energy is the learned potential's, at the chemical potentials given, which are in the middle of any range that is left free, and against the pure element for any added atoms. That with no reservoir has each cell at the potentials that favour it least, of those that the two crystals allow with the difference between the two mixed elements held as given. A relaxation has settled once its forces are under 0.12 eV/Å and the next step promises under 0.03 eV, or once they are under 0.35 eV/Å and two steps have gained under 0.03 eV.", "check_against_measurements": {"summary": "This method failed its comparison with measurements on such contacts. Against published electron barriers of 13 contacts on GaN and AlN, it was 1.16 eV off (root mean square), though studies of n-type and p-type layers differ by more than that among themselves. Within one study, the difference between two contacts was 1.00 eV off, which is worse than the 0.42 eV of predicting none. AlGaN₂, BN, most compounds and interface energies are unchecked. That comparison came before the search was made to favour stoichiometric faces, and a rerun of most of its cases was still worse than predicting none. The calculated gaps of GaN and AlN are 3.15 and 5.61 eV, against a measured 3.43 (Liu et al., MRS Proceedings) and 6.02 (Physical Review B 82, 075208, 2010). So these values are this method's, and aren't known to be a real contact's.", "properties": {}}, "notes": ["across this face the ordered alloy is a stack of pure planes, and each face is tried with only three of its four endings, so which parent compound's layer the contact meets, and a surplus of up to a plane, needn't be a preference", "on this polar face the barrier is rough, as the potential's slope in the semiconductor's middle is followed in a straight line to the face", "every interface is clean and at 0 K; the search lets the outer 3 to 4 Å of each crystal mix, which for a reactive metal can take up most or all of the contact, as that may be only 11 Å thick", "the search is short and can miss the lowest arrangement, and the barriers have no image lowering or band bending", "the k-mesh is shifted to leave out the zone's centre, so states at a band's very edge aren't sampled; a negative barrier means that the Fermi level lies in the band, and its size is rough", "VASP supplied the band edges' small steps from the k-mesh to the true extrema, and the spin–orbit shift", "the two mixed elements' chemical potentials differ as the energies of formation of AlN and GaN do, or as nearly as the contact allows", "in choosing the cells, any more or less N than a stoichiometric face has was priced at whichever end of the semiconductor's range of chemical potentials favours it least", "AlGaN₂ is an ordered crystal, which stands for the alloy with equal parts", "the search could add or remove outer atoms, so the element that meets the contact needn't be the one that usually ends this face"], "caution": "Some of these results are doubtful; see the notes after them.", "electron_barrier_eV": 1.49, "hole_barrier_eV": 2.7, "hse06_band_gap_eV": 4.18, "interface_energy_J_per_m2": 0.59, "interface_energy_with_no_reservoir_J_per_m2": 1.43, "values_are": "means over the cells", "cells_without_a_result": 0, "barrier_standard_error_eV": 0.14, "barrier_standard_error_is": "from the 0.27 eV by which such a contact's cells usually scatter", "chemical_potentials_against_the_elements_eV": {"Al": -2.6, "Ga": -0.65, "N": -0.65, "Nb": -0.45, "Rh": -0.45}, "cells": [{"contact_face": "(100)", "contact_strains_percent": [2.1, -4.4], "area_angstrom2": 42.8, "formula": "Al25Ga20N50Nb21Rh17", "electron_barrier_eV": 1.65, "hole_barrier_eV": 2.54, "interface_energy_J_per_m2": 0.51, "rough_electron_barrier_at_the_opposite_face_eV": 1.67, "k_mesh": [6, 4, 1], "largest_force_eV_per_angstrom": 0.048, "relaxation_settled": true, "thickest_mixed_layer_angstrom": 0.0, "contact_atoms": 38, "contact_atoms_over_3.6_angstrom_from_the_semiconductors": 24, "structure_from_the_learned_potential": {"lattice_angstrom": [[4.718, 2.724, 0.0], [-6.291, 5.448, 0.0], [5.061, -1.563, 38.316]], "species": ["Nb", "Nb", "Nb", "Nb", "Rh", "Rh", "Rh", "Rh", "Nb", "Nb", "Nb", "Nb", "Nb", "N", "N", "N", "N", "N", "Al", "Al", "Al", "Al", "Al", "N", "N", "N", "N", "N", "Ga", "Ga", "Ga", "Ga", "Ga", "N", "N", "N", "N", "N", "Al", "Al", "Al", "Al", "Al", "N", "N", "N", "N", "N", "Ga", "Ga", "Ga", "Ga", "Ga", "N", "N", "N", "N", "N", "Al", "Al", "Al", "Al", "Al", "N", "N", "N", "N", "N", "Ga", "Ga", "Ga", "Ga", "Ga", "N", "N", "N", "N", "N", "Al", "Al", "Al", "Al", "Al", "N", "N", "N", "N", "N", "Ga", "Ga", "Ga", "Ga", "Ga", "N", "N", "N", "N", "N", "Al", "Al", "Al", "Al", "Al", "N", "N", "N", "N", "N", "Rh", "Nb", "Nb", "Nb", "Nb", "Rh", "Rh", "Rh", "Rh", "Nb", "Nb", "Nb", "Nb", "Rh", "Rh", "Rh", "Rh", "Nb", "Nb", "Nb", "Nb", "Rh", "Rh", "Rh", "Rh"], "cartesian_positions_angstrom": [[-4.323, 3.84, -16.834], [-1.977, 5.224, -16.815], [-0.005, 1.808, -16.731], [2.365, 3.17, -16.608], [-2.208, 2.899, -15.448], [-1.728, 7.523, -15.453], [0.169, 4.233, -15.442], [-4.108, 6.189, -15.448], [-0.083, 1.764, -13.71], [-1.558, 4.453, -13.398], [-4.783, 4.591, -13.394], [3.102, 1.801, -13.26], [1.541, 4.504, -13.252], [1.497, 2.675, -12.409], [-3.11, 5.439, -12.37], [0.012, 5.48, -12.37], [-1.545, 2.765, -12.36], [-6.238, 5.447, -12.361], [1.555, 2.711, -10.466], [-1.564, 2.724, -10.457], [0.006, 0.004, -10.458], [-3.139, 5.442, -10.447], [-0.0, 5.453, -10.446], [3.137, 3.624, -9.921], [0.003, 3.632, -9.901], [-4.714, 6.354, -9.901], [-3.142, 3.629, -9.899], [-1.572, 6.356, -9.899], [3.143, 3.629, -7.936], [-1.572, 6.356, -7.924], [-3.144, 3.63, -7.924], [0.002, 3.631, -7.924], [1.574, 0.908, -7.924], [-1.571, 2.72, -7.283], [-0.002, 0.002, -7.283], [1.574, 2.723, -7.28], [-0.0, 5.447, -7.279], [-3.145, 5.447, -7.279], [-3.144, 5.447, -5.376], [-1.571, 2.722, -5.378], [0.001, 5.448, -5.376], [0.0, 0.0, -5.378], [1.574, 2.724, -5.376], [-4.718, 6.355, -4.815], [-3.144, 3.63, -4.815], [-1.572, 6.356, -4.815], [3.146, 3.631, -4.814], [0.0, 3.631, -4.815], [-4.718, 6.356, -2.846], [-3.145, 3.632, -2.846], [-1.573, 6.356, -2.846], [3.145, 3.632, -2.846], [0.0, 3.632, -2.846], [-3.145, 5.448, -2.178], [-1.573, 2.724, -2.178], [0.0, 5.448, -2.178], [0.0, 0.0, -2.178], [1.573, 2.724, -2.178], [-3.145, 5.448, -0.286], [-1.573, 2.724, -0.286], [0.0, 5.448, -0.286], [0.0, 0.0, -0.286], [1.573, 2.724, -0.286], [-4.718, 6.356, 0.286], [-3.145, 3.632, 0.286], [-1.573, 6.356, 0.286], [3.145, 3.632, 0.286], [0.0, 3.632, 0.286], [-4.718, 6.356, 2.252], [-3.145, 3.632, 2.252], [-1.573, 6.356, 2.252], [3.145, 3.632, 2.252], [0.0, 3.632, 2.252], [-3.145, 5.448, 2.919], [-1.573, 2.724, 2.919], [0.0, 5.448, 2.919], [0.0, 0.0, 2.919], [1.573, 2.724, 2.919], [-3.146, 5.45, 4.807], [-1.571, 2.726, 4.801], [0.001, 5.447, 4.803], [0.003, 0.001, 4.805], [1.573, 2.724, 4.811], [-4.719, 6.354, 5.401], [-3.145, 3.629, 5.391], [-1.57, 6.355, 5.39], [3.148, 3.637, 5.389], [-0.004, 3.633, 5.399], [-3.142, 3.628, 7.336], [3.151, 3.637, 7.335], [-1.571, 6.361, 7.337], [-0.008, 3.637, 7.353], [-4.721, 6.352, 7.361], [1.576, 2.742, 8.0], [-3.129, 5.436, 8.015], [-1.59, 8.163, 8.036], [0.003, 5.458, 8.038], [-1.582, 2.723, 8.054], [1.605, 2.713, 9.866], [-3.135, 5.459, 9.886], [0.01, 5.458, 9.907], [-1.598, 2.716, 9.932], [-1.563, 8.168, 9.928], [-4.706, 6.353, 10.312], [-0.002, 3.633, 10.45], [-1.56, 6.333, 10.535], [3.148, 3.632, 10.554], [-3.158, 3.649, 10.571], [1.417, 1.196, 12.366], [0.204, 3.229, 12.436], [-1.474, 6.095, 12.622], [-3.446, 4.054, 12.626], [3.22, 3.442, 12.703], [-1.502, 3.386, 14.262], [0.927, 4.768, 14.275], [-5.701, 5.304, 14.42], [-3.357, 6.663, 14.444], [0.726, 2.319, 15.569], [3.09, 3.677, 15.73], [-1.198, 5.662, 15.761], [-3.582, 4.342, 15.836], [0.944, 4.66, 17.166], [-5.742, 5.365, 17.186], [-1.406, 3.3, 17.161], [-3.39, 6.722, 17.194], [-3.584, 4.33, 18.687], [0.739, 2.288, 18.559], [-1.233, 5.703, 18.636], [3.101, 3.645, 18.608], [0.94, 4.673, 20.045], [-5.739, 5.354, 20.059], [-1.423, 3.308, 20.039], [-3.393, 6.707, 20.057]]}, "structure_relaxed_in_r2scan": {"lattice_angstrom": [[4.718, 2.724, 0.0], [-6.291, 5.448, 0.0], [5.075, -1.623, 38.187]], "species": ["Nb", "Nb", "Nb", "Nb", "Rh", "Rh", "Rh", "Rh", "Nb", "Nb", "Nb", "Nb", "Nb", "N", "N", "N", "N", "N", "Al", "Al", "Al", "Al", "Al", "N", "N", "N", "N", "N", "Ga", "Ga", "Ga", "Ga", "Ga", "N", "N", "N", "N", "N", "Al", "Al", "Al", "Al", "Al", "N", "N", "N", "N", "N", "Ga", "Ga", "Ga", "Ga", "Ga", "N", "N", "N", "N", "N", "Al", "Al", "Al", "Al", "Al", "N", "N", "N", "N", "N", "Ga", "Ga", "Ga", "Ga", "Ga", "N", "N", "N", "N", "N", "Al", "Al", "Al", "Al", "Al", "N", "N", "N", "N", "N", "Ga", "Ga", "Ga", "Ga", "Ga", "N", "N", "N", "N", "N", "Al", "Al", "Al", "Al", "Al", "N", "N", "N", "N", "N", "Rh", "Nb", "Nb", "Nb", "Nb", "Rh", "Rh", "Rh", "Rh", "Nb", "Nb", "Nb", "Nb", "Rh", "Rh", "Rh", "Rh", "Nb", "Nb", "Nb", "Nb", "Rh", "Rh", "Rh", "Rh"], "cartesian_positions_angstrom": [[-4.319, 3.844, -16.754], [-1.956, 5.204, -16.766], [-0.002, 1.803, -16.646], [2.374, 3.153, -16.612], [-2.18, 2.874, -15.449], [-1.724, 7.543, -15.441], [0.179, 4.201, -15.418], [-4.104, 6.199, -15.423], [-0.146, 1.724, -13.692], [-1.599, 4.459, -13.41], [-4.805, 4.573, -13.394], [3.069, 1.8, -13.28], [1.516, 4.484, -13.276], [1.488, 2.678, -12.396], [-3.125, 5.431, -12.353], [-0.007, 5.469, -12.358], [-1.539, 2.774, -12.366], [-6.242, 5.446, -12.354], [1.558, 2.715, -10.482], [-1.562, 2.731, -10.475], [0.01, 0.004, -10.468], [-3.138, 5.442, -10.458], [-0.003, 5.457, -10.46], [3.14, 3.63, -9.919], [0.004, 3.637, -9.895], [-4.712, 6.357, -9.893], [-3.142, 3.628, -9.893], [-1.573, 6.36, -9.89], [3.143, 3.632, -7.949], [-1.573, 6.358, -7.932], [-3.144, 3.631, -7.934], [0.002, 3.632, -7.935], [1.574, 0.91, -7.934], [-1.571, 2.721, -7.276], [-0.002, 0.003, -7.276], [1.575, 2.726, -7.274], [0.0, 5.448, -7.272], [-3.145, 5.447, -7.272], [-3.145, 5.448, -5.379], [-1.572, 2.723, -5.382], [0.0, 5.448, -5.379], [-0.001, 0.002, -5.382], [1.574, 2.725, -5.381], [-4.718, 6.356, -4.807], [-3.144, 3.631, -4.806], [-1.573, 6.357, -4.806], [3.145, 3.632, -4.805], [0.0, 3.632, -4.807], [-4.718, 6.356, -2.846], [-3.145, 3.632, -2.846], [-1.573, 6.356, -2.846], [3.145, 3.632, -2.846], [0.0, 3.632, -2.846], [-3.145, 5.448, -2.178], [-1.573, 2.724, -2.178], [0.0, 5.448, -2.178], [0.0, 0.0, -2.178], [1.573, 2.724, -2.178], [-3.145, 5.448, -0.286], [-1.573, 2.724, -0.286], [0.0, 5.448, -0.286], [0.0, 0.0, -0.286], [1.573, 2.724, -0.286], [-4.718, 6.356, 0.286], [-3.145, 3.632, 0.286], [-1.573, 6.356, 0.286], [3.145, 3.632, 0.286], [0.0, 3.632, 0.286], [-4.718, 6.356, 2.252], [-3.145, 3.632, 2.252], [-1.573, 6.356, 2.252], [3.145, 3.632, 2.252], [0.0, 3.632, 2.252], [-3.145, 5.448, 2.919], [-1.573, 2.724, 2.919], [0.0, 5.448, 2.919], [0.0, 0.0, 2.919], [1.573, 2.724, 2.919], [-3.148, 5.452, 4.814], [-1.573, 2.728, 4.807], [-0.002, 5.449, 4.81], [0.002, 0.004, 4.81], [1.57, 2.726, 4.82], [-4.72, 6.357, 5.395], [-3.146, 3.633, 5.381], [-1.572, 6.359, 5.38], [3.149, 3.64, 5.376], [-0.007, 3.637, 5.393], [-3.143, 3.634, 7.336], [3.15, 3.642, 7.332], [-1.573, 6.366, 7.337], [-0.01, 3.643, 7.362], [-4.725, 6.355, 7.369], [1.579, 2.746, 7.973], [-3.131, 5.443, 7.996], [-1.594, 8.167, 8.018], [0.002, 5.468, 8.015], [-1.586, 2.725, 8.033], [1.617, 2.713, 9.858], [-3.136, 5.467, 9.886], [0.014, 5.473, 9.902], [-1.603, 2.716, 9.933], [-1.567, 8.181, 9.935], [-4.707, 6.362, 10.287], [0.005, 3.641, 10.388], [-1.559, 6.338, 10.529], [3.145, 3.633, 10.551], [-3.159, 3.67, 10.56], [1.339, 1.23, 12.344], [0.208, 3.286, 12.376], [-1.432, 6.003, 12.594], [-3.465, 4.067, 12.634], [3.272, 3.412, 12.736], [-1.46, 3.289, 14.194], [0.995, 4.686, 14.232], [-5.697, 5.213, 14.338], [-3.321, 6.612, 14.337], [0.764, 2.224, 15.485], [3.122, 3.592, 15.718], [-1.157, 5.576, 15.673], [-3.57, 4.305, 15.784], [0.95, 4.596, 17.093], [-5.726, 5.279, 17.123], [-1.394, 3.241, 17.079], [-3.357, 6.639, 17.12], [-3.576, 4.26, 18.64], [0.776, 2.187, 18.47], [-1.214, 5.608, 18.608], [3.103, 3.604, 18.53], [0.952, 4.589, 19.954], [-5.731, 5.292, 19.96], [-1.398, 3.227, 19.946], [-3.379, 6.654, 19.95]]}}, {"contact_face": "(001)", "contact_strains_percent": [-3.4, -4.4], "area_angstrom2": 60.0, "formula": "Al28Ga28N63Nb30Rh24", "electron_barrier_eV": 1.42, "hole_barrier_eV": 2.76, "interface_energy_J_per_m2": 0.31, "rough_electron_barrier_at_the_opposite_face_eV": 1.59, "k_mesh": [6, 2, 1], "largest_force_eV_per_angstrom": 0.039, "relaxation_settled": true, "thickest_mixed_layer_angstrom": 0.0, "contact_atoms": 54, "contact_atoms_over_3.6_angstrom_from_the_semiconductors": 32, "structure_from_the_learned_potential": {"lattice_angstrom": [[4.718, 2.724, 0.0], [-7.864, 8.172, 0.0], [-1.358, 3.978, 35.562]], "species": ["Rh", "Rh", "Rh", "Rh", "Rh", "Rh", "Rh", "Rh", "Nb", "Nb", "Nb", "Nb", "Nb", "Nb", "Nb", "N", "N", "N", "N", "N", "N", "N", "Ga", "Ga", "Ga", "Ga", "Ga", "Ga", "Ga", "N", "N", "N", "N", "N", "N", "N", "Al", "Al", "Al", "Al", "Al", "Al", "Al", "N", "N", "N", "N", "N", "N", "N", "Ga", "Ga", "Ga", "Ga", "Ga", "Ga", "Ga", "N", "N", "N", "N", "N", "N", "N", "Al", "Al", "Al", "Al", "Al", "Al", "Al", "N", "N", "N", "N", "N", "N", "N", "Ga", "Ga", "Ga", "Ga", "Ga", "Ga", "Ga", "N", "N", "N", "N", "N", "N", "N", "Al", "Al", "Al", "Al", "Al", "Al", "Al", "N", "N", "N", "N", "N", "N", "N", "Ga", "Ga", "Ga", "Ga", "Ga", "Ga", "Ga", "N", "N", "N", "N", "N", "N", "N", "Al", "Al", "Al", "Al", "Al", "Al", "Al", "N", "N", "N", "N", "N", "N", "N", "Nb", "Nb", "Nb", "Nb", "Nb", "Nb", "Nb", "Rh", "Rh", "Rh", "Rh", "Rh", "Rh", "Rh", "Rh", "Nb", "Nb", "Nb", "Nb", "Nb", "Nb", "Nb", "Nb", "Rh", "Rh", "Rh", "Rh", "Rh", "Rh", "Rh", "Rh", "Nb", "Nb", "Nb", "Nb", "Nb", "Nb", "Nb", "Nb"], "cartesian_positions_angstrom": [[-0.647, 5.932, -13.047], [-3.051, 4.644, -13.05], [2.011, 1.163, -12.986], [-4.445, 6.969, -12.997], [0.665, 3.561, -12.996], [-3.515, 10.684, -12.96], [-1.749, 2.243, -12.974], [-2.072, 8.262, -12.974], [0.076, 1.82, -11.056], [-6.243, 7.321, -11.056], [-1.475, 4.519, -10.976], [0.039, 7.352, -10.972], [-3.072, 7.265, -10.788], [1.615, 4.593, -10.786], [-4.67, 10.008, -10.762], [-1.532, 6.313, -9.901], [-3.16, 3.682, -9.9], [-6.301, 9.073, -9.885], [0.015, 3.594, -9.89], [-4.741, 6.386, -9.889], [3.139, 3.642, -9.863], [-3.135, 9.063, -9.863], [1.567, 0.903, -7.933], [0.001, 3.622, -7.931], [-4.725, 6.36, -7.931], [-1.562, 6.347, -7.926], [-3.146, 3.643, -7.925], [3.147, 3.634, -7.888], [-3.141, 9.077, -7.888], [-3.145, 5.455, -7.29], [0.007, 5.442, -7.29], [1.57, 2.718, -7.28], [-4.723, 8.171, -7.28], [-1.576, 2.731, -7.283], [-1.567, 8.164, -7.283], [0.002, -0.0, -7.273], [-4.72, 8.171, -5.374], [-3.145, 5.45, -5.379], [-1.568, 8.168, -5.374], [-1.572, 2.728, -5.374], [0.003, 5.446, -5.379], [0.003, 0.0, -5.367], [1.571, 2.721, -5.374], [-6.291, 9.079, -4.814], [-4.718, 6.355, -4.818], [-3.144, 9.077, -4.82], [-3.146, 3.633, -4.82], [-1.572, 6.352, -4.82], [3.144, 3.633, -4.82], [0.0, 3.632, -4.818], [-6.291, 9.08, -2.846], [-4.718, 6.356, -2.846], [-3.145, 9.08, -2.846], [-3.145, 3.632, -2.846], [-1.573, 6.356, -2.846], [3.145, 3.632, -2.846], [0.0, 3.632, -2.846], [-4.718, 8.172, -2.178], [-3.145, 5.448, -2.178], [-1.573, 8.172, -2.178], [-1.573, 2.724, -2.178], [0.0, 5.448, -2.178], [0.0, 0.0, -2.178], [1.573, 2.724, -2.178], [-4.718, 8.172, -0.286], [-3.145, 5.448, -0.286], [-1.573, 8.172, -0.286], [-1.573, 2.724, -0.286], [0.0, 5.448, -0.286], [0.0, 0.0, -0.286], [1.573, 2.724, -0.286], [-6.291, 9.08, 0.286], [-4.718, 6.356, 0.286], [-3.145, 9.08, 0.286], [-3.145, 3.632, 0.286], [-1.573, 6.356, 0.286], [3.145, 3.632, 0.286], [0.0, 3.632, 0.286], [-6.291, 9.08, 2.252], [-4.718, 6.356, 2.252], [-3.145, 9.08, 2.252], [-3.145, 3.632, 2.252], [-1.573, 6.356, 2.252], [3.145, 3.632, 2.252], [0.0, 3.632, 2.252], [-4.718, 8.172, 2.919], [-3.145, 5.448, 2.919], [-1.573, 8.172, 2.919], [-1.573, 2.724, 2.919], [0.0, 5.448, 2.919], [0.0, 0.0, 2.919], [1.573, 2.724, 2.919], [-4.72, 8.176, 4.806], [-3.145, 5.452, 4.802], [-1.575, 8.177, 4.804], [-1.569, 2.719, 4.804], [0.003, 5.446, 4.802], [0.001, 0.0, 4.806], [1.576, 2.721, 4.806], [-6.294, 9.078, 5.41], [-4.721, 6.363, 5.389], [-3.151, 9.085, 5.404], [-3.141, 3.632, 5.378], [-1.57, 6.36, 5.378], [3.148, 3.625, 5.404], [0.005, 3.625, 5.389], [-1.571, 6.362, 7.32], [-3.14, 3.632, 7.32], [-4.724, 6.375, 7.336], [0.012, 3.619, 7.337], [-3.155, 9.093, 7.358], [3.15, 3.618, 7.358], [1.565, 0.905, 7.368], [-3.15, 5.455, 7.981], [0.002, 5.443, 7.982], [-1.57, 2.718, 8.009], [-1.577, 8.179, 8.009], [-4.721, 8.184, 8.059], [1.58, 2.717, 8.06], [-7.866, 8.172, 8.092], [-3.152, 5.47, 9.849], [0.015, 5.433, 9.849], [-1.572, 2.743, 9.876], [-1.556, 8.165, 9.876], [-4.724, 8.187, 9.944], [1.582, 2.712, 9.946], [-7.865, 8.172, 9.985], [-3.157, 3.653, 10.395], [-1.562, 6.338, 10.396], [-0.0, 3.63, 10.447], [-4.72, 6.359, 10.447], [3.137, 3.658, 10.557], [-3.128, 9.06, 10.556], [1.57, 0.906, 10.587], [-3.313, 3.872, 12.466], [-1.447, 6.093, 12.466], [-0.001, 3.612, 12.549], [-4.735, 6.367, 12.551], [2.778, 4.186, 12.58], [-2.845, 8.488, 12.58], [1.588, 0.928, 12.738], [-6.791, 7.23, 14.483], [-0.285, 1.398, 14.488], [-4.449, 8.584, 14.519], [2.058, 2.756, 14.527], [-1.7, 3.796, 14.593], [-0.702, 7.529, 14.591], [-3.06, 6.168, 14.6], [0.66, 5.162, 14.6], [3.928, 2.269, 16.561], [2.541, 4.626, 16.57], [-3.563, 4.296, 16.588], [-4.939, 6.712, 16.526], [1.566, 0.906, 16.597], [0.185, 3.255, 16.529], [-1.203, 5.657, 16.586], [-2.573, 8.067, 16.564], [-4.422, 8.568, 18.564], [2.044, 2.78, 18.568], [0.659, 5.138, 18.568], [-0.7, 7.537, 18.558], [-6.772, 7.204, 18.564], [-0.304, 1.42, 18.567], [-1.691, 3.78, 18.566], [-3.062, 6.177, 18.557], [3.948, 2.265, 20.528], [2.525, 4.634, 20.565], [-3.569, 4.289, 20.556], [-4.909, 6.702, 20.529], [1.563, 0.938, 20.534], [0.148, 3.285, 20.58], [-1.215, 5.641, 20.574], [-2.536, 8.028, 20.534]]}, "structure_relaxed_in_r2scan": {"lattice_angstrom": [[4.718, 2.724, 0.0], [-7.864, 8.172, 0.0], [-1.354, 3.974, 35.52]], "species": ["Rh", "Rh", "Rh", "Rh", "Rh", "Rh", "Rh", "Rh", "Nb", "Nb", "Nb", "Nb", "Nb", "Nb", "Nb", "N", "N", "N", "N", "N", "N", "N", "Ga", "Ga", "Ga", "Ga", "Ga", "Ga", "Ga", "N", "N", "N", "N", "N", "N", "N", "Al", "Al", "Al", "Al", "Al", "Al", "Al", "N", "N", "N", "N", "N", "N", "N", "Ga", "Ga", "Ga", "Ga", "Ga", "Ga", "Ga", "N", "N", "N", "N", "N", "N", "N", "Al", "Al", "Al", "Al", "Al", "Al", "Al", "N", "N", "N", "N", "N", "N", "N", "Ga", "Ga", "Ga", "Ga", "Ga", "Ga", "Ga", "N", "N", "N", "N", "N", "N", "N", "Al", "Al", "Al", "Al", "Al", "Al", "Al", "N", "N", "N", "N", "N", "N", "N", "Ga", "Ga", "Ga", "Ga", "Ga", "Ga", "Ga", "N", "N", "N", "N", "N", "N", "N", "Al", "Al", "Al", "Al", "Al", "Al", "Al", "N", "N", "N", "N", "N", "N", "N", "Nb", "Nb", "Nb", "Nb", "Nb", "Nb", "Nb", "Rh", "Rh", "Rh", "Rh", "Rh", "Rh", "Rh", "Rh", "Nb", "Nb", "Nb", "Nb", "Nb", "Nb", "Nb", "Nb", "Rh", "Rh", "Rh", "Rh", "Rh", "Rh", "Rh", "Rh", "Nb", "Nb", "Nb", "Nb", "Nb", "Nb", "Nb", "Nb"], "cartesian_positions_angstrom": [[-0.678, 5.97, -13.065], [-3.05, 4.638, -13.064], [1.981, 1.173, -12.981], [-4.461, 6.981, -13.017], [0.628, 3.564, -13.011], [-3.52, 10.704, -12.932], [-1.748, 2.23, -12.968], [-2.085, 8.315, -12.987], [0.146, 1.876, -11.015], [-6.162, 7.355, -11.02], [-1.401, 4.591, -11.002], [0.134, 7.39, -10.993], [-2.998, 7.302, -10.861], [1.668, 4.627, -10.838], [-4.624, 10.04, -10.792], [-1.482, 6.328, -9.9], [-3.126, 3.716, -9.901], [-6.295, 9.081, -9.851], [0.03, 3.599, -9.868], [-4.722, 6.414, -9.875], [3.176, 3.679, -9.879], [-3.088, 9.076, -9.885], [1.565, 0.904, -7.923], [-0.003, 3.625, -7.934], [-4.724, 6.36, -7.94], [-1.562, 6.348, -7.949], [-3.148, 3.645, -7.947], [3.142, 3.637, -7.915], [-3.142, 9.074, -7.921], [-3.143, 5.455, -7.283], [0.007, 5.447, -7.281], [1.571, 2.723, -7.266], [-4.719, 8.173, -7.269], [-1.581, 2.729, -7.275], [-1.57, 8.165, -7.278], [-0.007, -0.005, -7.27], [-4.718, 8.171, -5.379], [-3.145, 5.449, -5.388], [-1.57, 8.168, -5.383], [-1.575, 2.728, -5.381], [0.001, 5.449, -5.386], [-0.002, -0.002, -5.376], [1.571, 2.724, -5.378], [-6.292, 9.078, -4.804], [-4.718, 6.355, -4.807], [-3.144, 9.078, -4.806], [-3.147, 3.634, -4.807], [-1.572, 6.354, -4.808], [3.144, 3.634, -4.806], [-0.001, 3.633, -4.806], [-6.291, 9.08, -2.846], [-4.718, 6.356, -2.846], [-3.145, 9.08, -2.846], [-3.145, 3.632, -2.846], [-1.573, 6.356, -2.846], [3.145, 3.632, -2.846], [0.0, 3.632, -2.846], [-4.718, 8.172, -2.178], [-3.145, 5.448, -2.178], [-1.573, 8.172, -2.178], [-1.573, 2.724, -2.178], [0.0, 5.448, -2.178], [0.0, 0.0, -2.178], [1.573, 2.724, -2.178], [-4.718, 8.172, -0.286], [-3.145, 5.448, -0.286], [-1.573, 8.172, -0.286], [-1.573, 2.724, -0.286], [0.0, 5.448, -0.286], [0.0, 0.0, -0.286], [1.573, 2.724, -0.286], [-6.291, 9.08, 0.286], [-4.718, 6.356, 0.286], [-3.145, 9.08, 0.286], [-3.145, 3.632, 0.286], [-1.573, 6.356, 0.286], [3.145, 3.632, 0.286], [0.0, 3.632, 0.286], [-6.291, 9.08, 2.252], [-4.718, 6.356, 2.252], [-3.145, 9.08, 2.252], [-3.145, 3.632, 2.252], [-1.573, 6.356, 2.252], [3.145, 3.632, 2.252], [0.0, 3.632, 2.252], [-4.718, 8.172, 2.919], [-3.145, 5.448, 2.919], [-1.573, 8.172, 2.919], [-1.573, 2.724, 2.919], [0.0, 5.448, 2.919], [0.0, 0.0, 2.919], [1.573, 2.724, 2.919], [-4.72, 8.176, 4.814], [-3.146, 5.451, 4.808], [-1.575, 8.177, 4.811], [-1.568, 2.718, 4.811], [0.003, 5.445, 4.808], [0.001, -0.001, 4.813], [1.576, 2.718, 4.814], [-6.295, 9.076, 5.406], [-4.72, 6.364, 5.381], [-3.149, 9.085, 5.397], [-3.14, 3.632, 5.367], [-1.57, 6.359, 5.368], [3.149, 3.624, 5.397], [0.007, 3.624, 5.38], [-1.569, 6.359, 7.32], [-3.139, 3.632, 7.32], [-4.724, 6.374, 7.339], [0.015, 3.614, 7.339], [-3.152, 9.094, 7.363], [3.156, 3.616, 7.363], [1.564, 0.901, 7.376], [-3.149, 5.455, 7.957], [0.006, 5.439, 7.954], [-1.57, 2.717, 7.986], [-1.575, 8.175, 7.988], [-4.718, 8.184, 8.038], [1.585, 2.714, 8.038], [-7.863, 8.169, 8.086], [-3.148, 5.474, 9.839], [0.021, 5.431, 9.835], [-1.58, 2.738, 9.87], [-1.56, 8.153, 9.873], [-4.716, 8.192, 9.939], [1.596, 2.713, 9.942], [-7.873, 8.165, 10.013], [-3.162, 3.661, 10.375], [-1.552, 6.323, 10.376], [0.004, 3.62, 10.41], [-4.725, 6.364, 10.417], [3.131, 3.67, 10.556], [-3.119, 9.043, 10.559], [1.578, 0.906, 10.571], [-3.409, 3.943, 12.435], [-1.434, 5.965, 12.441], [0.012, 3.561, 12.476], [-4.766, 6.399, 12.495], [2.721, 4.253, 12.595], [-2.828, 8.404, 12.588], [1.596, 0.976, 12.701], [-6.803, 7.247, 14.385], [-0.295, 1.398, 14.43], [-4.457, 8.61, 14.467], [2.063, 2.758, 14.498], [-1.736, 3.784, 14.51], [-0.739, 7.522, 14.498], [-3.101, 6.163, 14.53], [0.621, 5.147, 14.536], [3.945, 2.253, 16.506], [2.517, 4.64, 16.51], [-3.622, 4.328, 16.508], [-4.987, 6.758, 16.475], [1.551, 0.941, 16.566], [0.167, 3.253, 16.5], [-1.226, 5.625, 16.543], [-2.566, 8.028, 16.516], [-4.426, 8.574, 18.516], [2.045, 2.8, 18.519], [0.639, 5.151, 18.499], [-0.726, 7.537, 18.499], [-6.791, 7.205, 18.52], [-0.329, 1.425, 18.511], [-1.729, 3.779, 18.493], [-3.091, 6.169, 18.493], [3.937, 2.284, 20.482], [2.502, 4.671, 20.551], [-3.599, 4.296, 20.53], [-4.932, 6.708, 20.481], [1.551, 0.969, 20.474], [0.142, 3.303, 20.506], [-1.218, 5.614, 20.519], [-2.531, 8.001, 20.5]]}}, {"contact_face": "(001)", "contact_strains_percent": [0.3, -6.4], "area_angstrom2": 68.5, "formula": "Al32Ga32N73Nb35Rh27", "electron_barrier_eV": 1.52, "hole_barrier_eV": 2.66, "interface_energy_J_per_m2": 0.57, "rough_electron_barrier_at_the_opposite_face_eV": 2.07, "k_mesh": [4, 4, 1], "largest_force_eV_per_angstrom": 0.097, "relaxation_settled": true, "thickest_mixed_layer_angstrom": 0.1, "contact_atoms": 62, "contact_atoms_over_3.6_angstrom_from_the_semiconductors": 31, "structure_from_the_learned_potential": {"lattice_angstrom": [[-3.145, 5.448, 0.0], [-7.864, -8.172, 0.0], [-1.211, 0.736, 35.552]], "species": ["Rh", "Rh", "Rh", "Rh", "Rh", "Rh", "Rh", "Rh", "Rh", "Nb", "Nb", "Nb", "Nb", "Nb", "Nb", "Nb", "Nb", "Nb", "N", "N", "N", "N", "N", "N", "N", "N", "Ga", "Ga", "Ga", "Ga", "Ga", "Ga", "N", "N", "N", "Ga", "N", "Ga", "N", "N", "N", "N", "Al", "Al", "Al", "Al", "Al", "Al", "Al", "Al", "N", "N", "N", "N", "N", "N", "N", "N", "Ga", "Ga", "Ga", "Ga", "Ga", "Ga", "Ga", "Ga", "N", "N", "N", "N", "N", "N", "N", "N", "Al", "Al", "Al", "Al", "Al", "Al", "Al", "Al", "N", "N", "N", "N", "N", "N", "N", "N", "Ga", "Ga", "Ga", "Ga", "Ga", "Ga", "Ga", "Ga", "N", "N", "N", "N", "N", "N", "N", "N", "Al", "Al", "Al", "Al", "Al", "Al", "Al", "Al", "N", "N", "N", "N", "N", "N", "N", "N", "Ga", "Ga", "Ga", "Ga", "Ga", "Ga", "Ga", "Ga", "N", "N", "N", "N", "N", "N", "N", "N", "Al", "Al", "Al", "Al", "Al", "Al", "Al", "Al", "N", "N", "N", "N", "N", "N", "N", "N", "Nb", "Nb", "Nb", "Nb", "Nb", "N", "Nb", "Nb", "Nb", "Rh", "Rh", "Rh", "Rh", "Rh", "Rh", "Rh", "Rh", "Rh", "Nb", "Nb", "Nb", "Nb", "Nb", "Nb", "Nb", "Nb", "Nb", "Rh", "Rh", "Rh", "Rh", "Rh", "Rh", "Rh", "Rh", "Rh", "Nb", "Nb", "Nb", "Nb", "Nb", "Nb", "Nb", "Nb", "Nb"], "cartesian_positions_angstrom": [[-3.0, -1.608, -13.003], [-6.713, -2.597, -13.001], [-4.413, -4.061, -12.987], [-3.89, 2.312, -12.967], [-5.279, -0.108, -12.95], [-8.052, -5.003, -12.951], [-1.63, 0.782, -12.955], [-10.313, -3.419, -12.928], [-8.91, -0.998, -12.928], [-4.86, -2.194, -11.048], [-5.843, 1.82, -10.854], [-1.95, 2.741, -10.953], [-1.346, -1.076, -10.951], [-3.638, 0.312, -10.825], [-7.578, -6.875, -10.872], [-7.065, -0.619, -10.909], [-8.331, -2.956, -10.866], [-6.142, -4.566, -10.764], [-10.335, -3.453, -10.681], [-3.907, 2.394, -10.786], [-1.651, 0.834, -9.958], [-3.121, -1.623, -9.901], [-8.037, -4.91, -9.891], [-8.936, -1.165, -9.843], [-6.518, -2.448, -9.84], [-4.352, -4.219, -9.812], [-1.604, 0.887, -7.998], [-3.148, -1.791, -7.954], [-7.885, -4.578, -7.949], [-9.349, -1.712, -7.952], [-6.312, -1.916, -7.927], [-4.656, -4.504, -7.897], [-7.826, -8.112, -7.342], [-6.272, -0.064, -7.313], [-4.743, 2.679, -7.317], [-4.731, 0.841, -8.132], [-3.149, 0.011, -7.28], [-3.156, 3.638, -7.597], [-1.578, 2.684, -7.273], [-6.275, -5.378, -7.252], [-7.906, -2.769, -7.262], [-4.692, -2.699, -7.255], [-7.874, -2.732, -5.366], [-6.28, -0.021, -5.396], [-4.75, 2.694, -5.376], [-6.278, -5.424, -5.361], [-4.711, -2.717, -5.365], [-3.152, 0.002, -5.387], [-9.42, -5.466, -5.351], [0.008, 0.04, -5.376], [-9.438, -1.803, -4.818], [-4.698, -4.539, -4.82], [-3.14, -1.811, -4.815], [-7.868, -4.545, -4.806], [-6.297, -1.829, -4.817], [-4.721, 0.898, -4.816], [-3.153, 3.638, -4.882], [-1.572, 0.902, -4.817], [-9.436, -1.816, -2.846], [-4.718, -4.54, -2.846], [-3.145, -1.816, -2.846], [-7.864, -4.54, -2.846], [-6.291, -1.816, -2.846], [-4.718, 0.908, -2.846], [-3.145, 3.632, -2.846], [-1.573, 0.908, -2.846], [-7.864, -2.724, -2.178], [-6.291, 0.0, -2.178], [-4.718, 2.724, -2.178], [-6.291, -5.448, -2.178], [-4.718, -2.724, -2.178], [-3.145, 0.0, -2.178], [-9.436, -5.448, -2.178], [0.0, 0.0, -2.178], [-7.864, -2.724, -0.286], [-6.291, 0.0, -0.286], [-4.718, 2.724, -0.286], [-6.291, -5.448, -0.286], [-4.718, -2.724, -0.286], [-3.145, 0.0, -0.286], [-9.436, -5.448, -0.286], [0.0, 0.0, -0.286], [-9.436, -1.816, 0.286], [-4.718, -4.54, 0.286], [-3.145, -1.816, 0.286], [-7.864, -4.54, 0.286], [-6.291, -1.816, 0.286], [-4.718, 0.908, 0.286], [-3.145, 3.632, 0.286], [-1.573, 0.908, 0.286], [-9.436, -1.816, 2.252], [-4.718, -4.54, 2.252], [-3.145, -1.816, 2.252], [-7.864, -4.54, 2.252], [-6.291, -1.816, 2.252], [-4.718, 0.908, 2.252], [-3.145, 3.632, 2.252], [-1.573, 0.908, 2.252], [-7.864, -2.724, 2.919], [-6.291, 0.0, 2.919], [-4.718, 2.724, 2.919], [-6.291, -5.448, 2.919], [-4.718, -2.724, 2.919], [-3.145, 0.0, 2.919], [-9.436, -5.448, 2.919], [0.0, 0.0, 2.919], [-7.862, -2.724, 4.801], [-6.286, 0.002, 4.807], [-4.717, 2.723, 4.808], [-6.29, -5.447, 4.803], [-4.714, -2.722, 4.805], [-3.144, 0.001, 4.808], [-9.439, -5.45, 4.805], [-0.003, -0.001, 4.806], [-9.438, -1.818, 5.379], [-4.715, -4.539, 5.387], [-3.142, -1.814, 5.403], [-7.868, -4.541, 5.383], [-6.288, -1.816, 5.386], [-4.713, 0.908, 5.407], [-3.149, 3.63, 5.396], [-1.575, 0.907, 5.401], [-9.441, -1.819, 7.321], [-7.876, -4.538, 7.328], [-6.283, -1.812, 7.333], [-4.711, -4.536, 7.334], [-3.156, 3.629, 7.347], [-3.137, -1.81, 7.357], [-1.579, 0.906, 7.356], [-4.706, 0.909, 7.366], [-6.297, -5.447, 7.984], [-7.863, -2.718, 7.997], [-3.144, 5.446, 8.018], [-6.288, 0.001, 8.02], [-1.583, 2.727, 8.028], [-4.711, -2.72, 8.026], [-4.722, 2.725, 8.064], [-3.139, -0.005, 8.076], [-6.313, -5.452, 9.846], [-7.857, -2.708, 9.868], [-3.143, 5.441, 9.895], [-4.718, -2.728, 9.899], [-1.591, 2.743, 9.906], [-6.278, 0.004, 9.9], [-4.72, 2.718, 9.952], [-3.128, 0.002, 9.97], [-7.862, -4.524, 10.418], [-4.739, -4.559, 10.416], [-9.429, -1.806, 10.43], [-6.286, -1.818, 10.444], [-1.529, 0.921, 10.496], [-4.723, 0.89, 10.511], [-3.16, 3.65, 10.515], [-3.155, -1.827, 10.581], [-4.852, -4.72, 12.469], [-7.775, -4.352, 12.488], [-9.362, -1.872, 12.498], [-6.336, -1.774, 12.518], [-1.166, 1.275, 12.561], [-3.069, 1.713, 12.663], [-3.454, -2.29, 12.634], [-4.882, 0.91, 12.652], [-3.085, 3.706, 12.663], [-6.996, -5.756, 14.6], [-4.269, -0.88, 14.603], [-5.635, -3.32, 14.613], [-5.078, 3.08, 14.641], [-0.532, -0.016, 14.653], [-9.277, -4.226, 14.664], [-6.524, 0.621, 14.678], [-7.88, -1.803, 14.702], [-2.868, 1.531, 14.718], [-9.715, -2.27, 16.615], [-7.437, -3.777, 16.621], [-5.18, -5.28, 16.626], [-3.252, 3.472, 16.657], [-8.838, -6.199, 16.621], [-4.68, 1.088, 16.658], [-2.408, -0.43, 16.635], [-6.041, -1.348, 16.619], [-3.791, -2.851, 16.604], [-7.005, -5.744, 18.61], [-7.882, -1.801, 18.608], [-5.62, -3.319, 18.613], [-0.544, 0.015, 18.604], [-9.284, -4.231, 18.602], [-5.096, 3.051, 18.615], [-2.825, 1.526, 18.627], [-6.497, 0.624, 18.623], [-4.233, -0.897, 18.627], [-9.744, -2.262, 20.581], [-7.464, -3.796, 20.561], [-5.181, -5.298, 20.596], [-3.253, 3.512, 20.606], [-8.857, -6.207, 20.6], [-4.658, 1.098, 20.6], [-2.368, -0.437, 20.6], [-6.063, -1.354, 20.592], [-3.782, -2.853, 20.589]]}, "structure_relaxed_in_r2scan": {"lattice_angstrom": [[-3.145, 5.448, 0.0], [-7.864, -8.172, 0.0], [-1.183, 0.724, 35.458]], "species": ["Rh", "Rh", "Rh", "Rh", "Rh", "Rh", "Rh", "Rh", "Rh", "Nb", "Nb", "Nb", "Nb", "Nb", "Nb", "Nb", "Nb", "Nb", "N", "N", "N", "N", "N", "N", "N", "N", "Ga", "Ga", "Ga", "Ga", "Ga", "Ga", "N", "N", "N", "Ga", "N", "Ga", "N", "N", "N", "N", "Al", "Al", "Al", "Al", "Al", "Al", "Al", "Al", "N", "N", "N", "N", "N", "N", "N", "N", "Ga", "Ga", "Ga", "Ga", "Ga", "Ga", "Ga", "Ga", "N", "N", "N", "N", "N", "N", "N", "N", "Al", "Al", "Al", "Al", "Al", "Al", "Al", "Al", "N", "N", "N", "N", "N", "N", "N", "N", "Ga", "Ga", "Ga", "Ga", "Ga", "Ga", "Ga", "Ga", "N", "N", "N", "N", "N", "N", "N", "N", "Al", "Al", "Al", "Al", "Al", "Al", "Al", "Al", "N", "N", "N", "N", "N", "N", "N", "N", "Ga", "Ga", "Ga", "Ga", "Ga", "Ga", "Ga", "Ga", "N", "N", "N", "N", "N", "N", "N", "N", "Al", "Al", "Al", "Al", "Al", "Al", "Al", "Al", "N", "N", "N", "N", "N", "N", "N", "N", "Nb", "Nb", "Nb", "Nb", "Nb", "N", "Nb", "Nb", "Nb", "Rh", "Rh", "Rh", "Rh", "Rh", "Rh", "Rh", "Rh", "Rh", "Nb", "Nb", "Nb", "Nb", "Nb", "Nb", "Nb", "Nb", "Nb", "Rh", "Rh", "Rh", "Rh", "Rh", "Rh", "Rh", "Rh", "Rh", "Nb", "Nb", "Nb", "Nb", "Nb", "Nb", "Nb", "Nb", "Nb"], "cartesian_positions_angstrom": [[-3.026, -1.621, -12.956], [-6.748, -2.612, -12.97], [-4.406, -4.071, -12.98], [-3.934, 2.29, -12.99], [-5.316, -0.14, -12.914], [-8.12, -5.024, -12.912], [-1.675, 0.767, -12.908], [-10.36, -3.432, -12.972], [-8.953, -1.016, -12.912], [-4.879, -2.203, -11.059], [-5.887, 1.785, -10.844], [-2.029, 2.801, -10.855], [-1.337, -1.114, -10.867], [-3.618, 0.3, -10.842], [-7.628, -6.836, -10.831], [-7.102, -0.624, -10.911], [-8.341, -2.939, -10.854], [-6.171, -4.551, -10.866], [-10.35, -3.392, -10.876], [-3.957, 2.345, -10.897], [-1.645, 0.845, -9.922], [-3.155, -1.636, -9.873], [-8.038, -4.85, -9.87], [-9.015, -1.24, -9.827], [-6.507, -2.344, -9.814], [-4.412, -4.27, -9.81], [-1.589, 0.899, -7.938], [-3.144, -1.796, -7.925], [-7.893, -4.572, -7.91], [-9.383, -1.736, -7.91], [-6.307, -1.885, -7.915], [-4.67, -4.512, -7.894], [-7.83, -8.15, -7.334], [-6.28, -0.049, -7.29], [-4.726, 2.703, -7.304], [-4.73, 0.878, -8.106], [-3.153, 0.013, -7.272], [-3.161, 3.618, -8.032], [-1.598, 2.709, -7.266], [-6.276, -5.385, -7.244], [-7.895, -2.754, -7.251], [-4.704, -2.706, -7.246], [-7.874, -2.73, -5.364], [-6.277, -0.009, -5.394], [-4.717, 2.715, -5.409], [-6.288, -5.431, -5.36], [-4.71, -2.718, -5.366], [-3.152, 0.005, -5.389], [-9.45, -5.453, -5.38], [0.002, 0.0, -5.411], [-9.442, -1.81, -4.806], [-4.706, -4.54, -4.801], [-3.139, -1.814, -4.804], [-7.874, -4.544, -4.795], [-6.295, -1.823, -4.8], [-4.72, 0.907, -4.801], [-3.152, 3.636, -4.813], [-1.571, 0.903, -4.81], [-9.436, -1.816, -2.846], [-4.718, -4.54, -2.846], [-3.145, -1.816, -2.846], [-7.864, -4.54, -2.846], [-6.291, -1.816, -2.846], [-4.718, 0.908, -2.846], [-3.145, 3.632, -2.846], [-1.573, 0.908, -2.846], [-7.864, -2.724, -2.178], [-6.291, 0.0, -2.178], [-4.718, 2.724, -2.178], [-6.291, -5.448, -2.178], [-4.718, -2.724, -2.178], [-3.145, 0.0, -2.178], [-9.436, -5.448, -2.178], [0.0, 0.0, -2.178], [-7.864, -2.724, -0.286], [-6.291, 0.0, -0.286], [-4.718, 2.724, -0.286], [-6.291, -5.448, -0.286], [-4.718, -2.724, -0.286], [-3.145, 0.0, -0.286], [-9.436, -5.448, -0.286], [0.0, 0.0, -0.286], [-9.436, -1.816, 0.286], [-4.718, -4.54, 0.286], [-3.145, -1.816, 0.286], [-7.864, -4.54, 0.286], [-6.291, -1.816, 0.286], [-4.718, 0.908, 0.286], [-3.145, 3.632, 0.286], [-1.573, 0.908, 0.286], [-9.436, -1.816, 2.252], [-4.718, -4.54, 2.252], [-3.145, -1.816, 2.252], [-7.864, -4.54, 2.252], [-6.291, -1.816, 2.252], [-4.718, 0.908, 2.252], [-3.145, 3.632, 2.252], [-1.573, 0.908, 2.252], [-7.864, -2.724, 2.919], [-6.291, 0.0, 2.919], [-4.718, 2.724, 2.919], [-6.291, -5.448, 2.919], [-4.718, -2.724, 2.919], [-3.145, 0.0, 2.919], [-9.436, -5.448, 2.919], [0.0, 0.0, 2.919], [-7.866, -2.723, 4.806], [-6.287, 0.001, 4.812], [-4.718, 2.724, 4.814], [-6.293, -5.448, 4.807], [-4.716, -2.723, 4.81], [-3.144, 0.001, 4.813], [-9.441, -5.449, 4.811], [-0.006, 0.0, 4.813], [-9.44, -1.817, 5.381], [-4.72, -4.541, 5.38], [-3.144, -1.814, 5.394], [-7.868, -4.54, 5.378], [-6.291, -1.818, 5.38], [-4.714, 0.908, 5.397], [-3.149, 3.632, 5.392], [-1.577, 0.911, 5.4], [-9.447, -1.82, 7.336], [-7.877, -4.536, 7.33], [-6.284, -1.814, 7.335], [-4.717, -4.544, 7.335], [-3.156, 3.635, 7.354], [-3.136, -1.807, 7.357], [-1.579, 0.913, 7.368], [-4.703, 0.905, 7.365], [-6.305, -5.446, 7.982], [-7.863, -2.72, 7.987], [-3.15, 5.449, 8.012], [-6.289, 0.001, 7.99], [-1.578, 2.739, 8.022], [-4.71, -2.727, 7.997], [-4.722, 2.722, 8.032], [-3.136, -0.005, 8.063], [-6.337, -5.458, 9.861], [-7.851, -2.7, 9.87], [-3.176, 5.449, 9.914], [-4.721, -2.746, 9.878], [-1.594, 2.765, 9.916], [-6.274, 0.007, 9.881], [-4.72, 2.7, 9.932], [-3.114, 0.016, 9.987], [-7.856, -4.504, 10.501], [-4.751, -4.58, 10.412], [-9.441, -1.822, 10.432], [-6.27, -1.81, 10.411], [-1.527, 0.957, 10.503], [-4.725, 0.886, 10.475], [-3.18, 3.65, 10.496], [-3.155, -1.843, 10.56], [-4.831, -4.897, 12.459], [-7.503, -4.053, 12.561], [-9.428, -2.091, 12.466], [-6.195, -1.643, 12.486], [-1.123, 1.426, 12.624], [-3.064, 1.67, 12.597], [-3.437, -2.359, 12.58], [-4.883, 0.878, 12.637], [-3.356, 3.657, 12.64], [-6.991, -5.815, 14.409], [-4.23, -0.901, 14.548], [-5.575, -3.362, 14.526], [-5.113, 3.049, 14.642], [-0.598, -0.046, 14.559], [-9.313, -4.276, 14.372], [-6.496, 0.587, 14.671], [-7.85, -1.82, 14.569], [-2.892, 1.51, 14.668], [-9.739, -2.351, 16.516], [-7.431, -3.772, 16.467], [-5.239, -5.385, 16.553], [-3.222, 3.44, 16.598], [-8.785, -6.178, 16.508], [-4.677, 1.088, 16.658], [-2.39, -0.43, 16.58], [-6.02, -1.369, 16.564], [-3.817, -2.914, 16.596], [-7.016, -5.769, 18.522], [-7.889, -1.84, 18.527], [-5.64, -3.363, 18.538], [-0.553, -0.015, 18.538], [-9.266, -4.256, 18.521], [-5.099, 3.029, 18.574], [-2.806, 1.506, 18.573], [-6.518, 0.58, 18.559], [-4.227, -0.921, 18.563], [-9.758, -2.294, 20.492], [-7.458, -3.804, 20.534], [-5.2, -5.349, 20.541], [-3.256, 3.478, 20.56], [-8.827, -6.209, 20.554], [-4.671, 1.064, 20.544], [-2.364, -0.444, 20.579], [-6.056, -1.384, 20.529], [-3.785, -2.908, 20.513]]}}, {"contact_face": "(110)", "contact_strains_percent": [-1.2, -6.9], "area_angstrom2": 42.8, "formula": "Al20Ga20N43Nb21Rh21", "electron_barrier_eV": 1.35, "hole_barrier_eV": 2.83, "interface_energy_J_per_m2": 0.98, "rough_electron_barrier_at_the_opposite_face_eV": 2.39, "k_mesh": [6, 4, 1], "largest_force_eV_per_angstrom": 0.097, "relaxation_settled": true, "thickest_mixed_layer_angstrom": 0.0, "contact_atoms": 42, "contact_atoms_over_3.6_angstrom_from_the_semiconductors": 27, "structure_from_the_learned_potential": {"lattice_angstrom": [[4.718, 2.724, 0.0], [-6.291, 5.448, 0.0], [3.59, -2.026, 36.689]], "species": ["Rh", "Nb", "Nb", "Rh", "Rh", "Nb", "Rh", "Rh", "Nb", "Nb", "Rh", "Nb", "N", "N", "N", "Ga", "Ga", "Ga", "Ga", "Ga", "N", "N", "N", "N", "N", "Al", "Al", "Al", "Al", "Al", "N", "N", "N", "N", "N", "Ga", "Ga", "Ga", "Ga", "Ga", "N", "N", "N", "N", "N", "Al", "Al", "Al", "Al", "Al", "N", "N", "N", "N", "N", "Ga", "Ga", "Ga", "Ga", "Ga", "N", "N", "N", "N", "N", "Al", "Al", "Al", "Al", "Al", "N", "N", "N", "N", "N", "Ga", "Ga", "Ga", "Ga", "Ga", "N", "N", "N", "N", "N", "Al", "Al", "Al", "Al", "Al", "N", "N", "N", "N", "N", "Nb", "Nb", "Nb", "Rh", "Rh", "Rh", "Rh", "Rh", "Nb", "Nb", "Nb", "Rh", "Nb", "Nb", "Nb", "Rh", "Rh", "Rh", "Nb", "Nb", "Nb", "Rh", "Rh", "Rh", "Nb", "Nb", "Nb", "Rh", "Rh", "Rh"], "cartesian_positions_angstrom": [[2.096, 4.046, -13.306], [-2.493, 7.297, -13.043], [-0.1, 2.335, -13.032], [-2.25, 4.069, -13.016], [-4.701, 5.593, -13.051], [-0.06, 5.585, -13.045], [2.014, 2.355, -11.2], [-0.403, 3.734, -10.887], [-2.628, 2.344, -10.783], [-2.98, 5.409, -10.769], [-0.649, 6.452, -10.664], [0.031, 0.649, -10.689], [2.999, 3.614, -9.8], [-4.497, 6.367, -9.776], [-3.455, 3.761, -9.721], [-4.681, 6.372, -7.846], [3.117, 3.617, -7.844], [-3.176, 3.641, -7.804], [-1.528, 6.336, -8.072], [-0.019, 3.63, -8.143], [0.011, -0.022, -7.306], [-1.562, 2.733, -7.298], [1.522, 2.744, -7.275], [-0.022, 5.408, -7.272], [-3.097, 5.476, -7.25], [-3.126, 5.459, -5.357], [-1.56, 2.729, -5.385], [-0.012, 5.431, -5.382], [0.006, -0.016, -5.384], [1.55, 2.735, -5.376], [-4.719, 6.357, -4.822], [-3.147, 3.627, -4.827], [-1.564, 6.357, -4.796], [3.146, 3.627, -4.832], [-0.007, 3.63, -4.794], [-4.718, 6.356, -2.846], [-3.145, 3.632, -2.846], [-1.573, 6.356, -2.846], [3.145, 3.632, -2.846], [0.0, 3.632, -2.846], [-3.145, 5.448, -2.178], [-1.573, 2.724, -2.178], [0.0, 5.448, -2.178], [0.0, 0.0, -2.178], [1.573, 2.724, -2.178], [-3.145, 5.448, -0.286], [-1.573, 2.724, -0.286], [0.0, 5.448, -0.286], [0.0, 0.0, -0.286], [1.573, 2.724, -0.286], [-4.718, 6.356, 0.286], [-3.145, 3.632, 0.286], [-1.573, 6.356, 0.286], [3.145, 3.632, 0.286], [0.0, 3.632, 0.286], [-4.718, 6.356, 2.252], [-3.145, 3.632, 2.252], [-1.573, 6.356, 2.252], [3.145, 3.632, 2.252], [0.0, 3.632, 2.252], [-3.145, 5.448, 2.919], [-1.573, 2.724, 2.919], [0.0, 5.448, 2.919], [0.0, 0.0, 2.919], [1.573, 2.724, 2.919], [-3.141, 5.445, 4.806], [-1.573, 2.725, 4.803], [0.001, 5.448, 4.802], [0.001, -0.0, 4.794], [1.572, 2.729, 4.807], [-4.72, 6.354, 5.38], [-3.147, 3.626, 5.403], [-1.569, 6.361, 5.398], [3.154, 3.633, 5.395], [-0.007, 3.635, 5.402], [-4.717, 6.354, 7.314], [3.166, 3.636, 7.34], [-1.563, 6.372, 7.344], [-3.154, 3.61, 7.354], [-0.025, 3.643, 7.354], [1.575, 2.726, 7.969], [-3.142, 5.449, 7.985], [-1.583, 2.709, 8.06], [-6.27, 5.46, 8.068], [-0.02, 5.454, 8.067], [1.567, 2.745, 9.806], [-3.133, 5.426, 9.827], [-6.201, 5.496, 9.957], [-1.596, 2.69, 9.953], [-0.043, 5.46, 9.965], [0.016, 3.606, 10.421], [-3.17, 3.653, 10.461], [1.672, 0.972, 10.506], [3.137, 3.559, 10.518], [-1.643, 6.377, 10.547], [3.122, 1.823, 12.088], [0.094, 3.42, 12.472], [-3.26, 3.983, 12.529], [-1.813, 1.648, 12.659], [-1.104, 5.801, 12.724], [-5.26, 5.911, 12.726], [1.624, 2.534, 14.516], [-1.289, 3.656, 14.708], [-0.595, 1.006, 14.786], [1.038, 5.158, 14.745], [-3.039, 5.844, 14.773], [-0.614, 7.166, 14.957], [-3.314, 4.154, 16.948], [0.557, 3.426, 16.857], [-2.685, 7.424, 16.974], [-0.972, 5.422, 16.992], [3.004, 4.647, 17.037], [-5.094, 6.329, 16.98], [1.16, 5.316, 19.171], [-0.336, 1.226, 19.157], [-3.036, 5.777, 19.166], [-1.078, 3.724, 19.21], [1.889, 2.786, 19.147], [-0.697, 7.127, 19.145], [0.581, 3.376, 21.52], [-2.699, 7.379, 21.364], [-3.242, 4.156, 21.399], [2.965, 4.614, 21.303], [-5.088, 6.284, 21.21], [-0.87, 5.489, 21.402]]}, "structure_relaxed_in_r2scan": {"lattice_angstrom": [[4.718, 2.724, 0.0], [-6.291, 5.448, 0.0], [3.453, -2.142, 36.556]], "species": ["Rh", "Nb", "Nb", "Rh", "Rh", "Nb", "Rh", "Rh", "Nb", "Nb", "Rh", "Nb", "N", "N", "N", "Ga", "Ga", "Ga", "Ga", "Ga", "N", "N", "N", "N", "N", "Al", "Al", "Al", "Al", "Al", "N", "N", "N", "N", "N", "Ga", "Ga", "Ga", "Ga", "Ga", "N", "N", "N", "N", "N", "Al", "Al", "Al", "Al", "Al", "N", "N", "N", "N", "N", "Ga", "Ga", "Ga", "Ga", "Ga", "N", "N", "N", "N", "N", "Al", "Al", "Al", "Al", "Al", "N", "N", "N", "N", "N", "Ga", "Ga", "Ga", "Ga", "Ga", "N", "N", "N", "N", "N", "Al", "Al", "Al", "Al", "Al", "N", "N", "N", "N", "N", "Nb", "Nb", "Nb", "Rh", "Rh", "Rh", "Rh", "Rh", "Nb", "Nb", "Nb", "Rh", "Nb", "Nb", "Nb", "Rh", "Rh", "Rh", "Nb", "Nb", "Nb", "Rh", "Rh", "Rh", "Nb", "Nb", "Nb", "Rh", "Rh", "Rh"], "cartesian_positions_angstrom": [[2.209, 4.094, -13.278], [-2.526, 7.313, -13.113], [-0.042, 2.521, -13.048], [-2.255, 4.135, -12.948], [-4.747, 5.659, -13.139], [-0.104, 5.724, -12.973], [1.927, 2.224, -11.201], [-0.577, 3.873, -10.696], [-3.013, 2.138, -10.839], [-2.892, 5.448, -10.799], [-0.585, 6.668, -10.478], [-0.224, 0.74, -10.915], [2.87, 3.647, -9.809], [-4.739, 6.064, -9.858], [-3.078, 3.775, -9.733], [-4.719, 6.338, -7.925], [3.114, 3.618, -7.869], [-3.132, 3.639, -7.814], [-1.522, 6.341, -8.048], [-0.009, 3.642, -8.127], [-0.01, -0.019, -7.283], [-1.54, 2.721, -7.27], [1.527, 2.71, -7.297], [0.011, 5.423, -7.26], [-3.114, 5.481, -7.261], [-3.131, 5.463, -5.377], [-1.553, 2.725, -5.383], [-0.001, 5.435, -5.382], [0.0, -0.014, -5.391], [1.553, 2.721, -5.4], [-4.72, 6.354, -4.806], [-3.139, 3.634, -4.809], [-1.562, 6.355, -4.79], [3.14, 3.624, -4.813], [0.003, 3.629, -4.787], [-4.718, 6.356, -2.846], [-3.145, 3.632, -2.846], [-1.573, 6.356, -2.846], [3.145, 3.632, -2.846], [0.0, 3.632, -2.846], [-3.145, 5.448, -2.178], [-1.573, 2.724, -2.178], [0.0, 5.448, -2.178], [0.0, 0.0, -2.178], [1.573, 2.724, -2.178], [-3.145, 5.448, -0.286], [-1.573, 2.724, -0.286], [0.0, 5.448, -0.286], [0.0, 0.0, -0.286], [1.573, 2.724, -0.286], [-4.718, 6.356, 0.286], [-3.145, 3.632, 0.286], [-1.573, 6.356, 0.286], [3.145, 3.632, 0.286], [0.0, 3.632, 0.286], [-4.718, 6.356, 2.252], [-3.145, 3.632, 2.252], [-1.573, 6.356, 2.252], [3.145, 3.632, 2.252], [0.0, 3.632, 2.252], [-3.145, 5.448, 2.919], [-1.573, 2.724, 2.919], [0.0, 5.448, 2.919], [0.0, 0.0, 2.919], [1.573, 2.724, 2.919], [-3.142, 5.45, 4.814], [-1.573, 2.73, 4.811], [-0.001, 5.454, 4.812], [0.0, 0.006, 4.804], [1.571, 2.735, 4.816], [-4.719, 6.361, 5.375], [-3.146, 3.631, 5.398], [-1.57, 6.367, 5.392], [3.152, 3.64, 5.392], [-0.008, 3.642, 5.399], [-4.717, 6.366, 7.323], [3.164, 3.654, 7.352], [-1.562, 6.38, 7.353], [-3.15, 3.622, 7.365], [-0.026, 3.655, 7.367], [1.575, 2.74, 7.956], [-3.141, 5.461, 7.97], [-1.582, 2.727, 8.06], [-6.274, 5.47, 8.043], [-0.015, 5.466, 8.055], [1.577, 2.758, 9.812], [-3.133, 5.444, 9.837], [-6.2, 5.514, 9.952], [-1.606, 2.706, 9.988], [-0.043, 5.485, 9.98], [0.022, 3.625, 10.428], [-3.179, 3.68, 10.471], [1.669, 0.987, 10.477], [3.144, 3.58, 10.497], [-1.636, 6.398, 10.517], [3.142, 1.838, 12.09], [0.116, 3.435, 12.464], [-3.25, 3.989, 12.574], [-1.84, 1.668, 12.633], [-1.112, 5.793, 12.732], [-5.247, 6.005, 12.721], [1.765, 2.602, 14.522], [-1.268, 3.578, 14.691], [-0.494, 1.008, 14.731], [1.016, 5.155, 14.706], [-2.984, 5.834, 14.782], [-0.547, 7.184, 14.934], [-3.302, 4.097, 16.935], [0.482, 3.393, 16.848], [-2.632, 7.393, 16.939], [-0.968, 5.41, 16.928], [2.895, 4.506, 16.925], [-5.063, 6.343, 16.924], [1.044, 5.233, 19.104], [-0.371, 1.147, 19.088], [-2.975, 5.773, 19.111], [-1.181, 3.593, 19.09], [1.897, 2.728, 19.077], [-0.658, 7.157, 19.042], [0.544, 3.302, 21.414], [-2.658, 7.377, 21.29], [-3.313, 4.088, 21.242], [2.889, 4.536, 21.223], [-5.052, 6.287, 21.13], [-0.933, 5.409, 21.252]]}}], "notes_on_the_results": {"notes": ["in cells 1, 2 and 3 the two interfaces together hold much more N than the semiconductor's formula gives, as the search could add and remove atoms; a real contact with less N to draw on could have another barrier", "the search could add or remove atoms at the chemical potentials given, as if from a reservoir, and the interface energy includes what that gained; had the two crystals been their only source, with pure elements left over or the alloy's proportions shifted, the same cells would give 1.43 J/m², or less if those elements reacted in turn"]}, "run_times": ["structure search with the learned potential PET-MAD, 6 runs (74 to 199 atoms): 586 to 1,134 s each on 16 vCPUs (AMD EPYC).", "r²SCAN relaxation in our DFT code, 4 runs (125 to 199 atoms): 256 to 641 s each on 16 vCPUs (AMD EPYC, Intel Xeon).", "r²SCAN single point in our DFT code (133 atoms): 990 s on 16 vCPUs (Intel Xeon).", "r²SCAN single point in our DFT code, 3 runs (125 to 199 atoms): 128 to 278 s each on 16 vCPUs (AMD EPYC)."]}